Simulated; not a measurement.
{"formula": "Cr2IrB2", "space_group": "Cmcm", "property": "orbital make-up of the electronic states", "method": {"name": "r²SCAN, with Löwdin's projections of the states", "program": "our DFT code", "known_error": "In our tests on 61 crystals, our DFT code and VASP agreed within 0.05 eV on a centre and 1 point on a share nine times in ten, but another choice of orbitals often changes a share by 10 to 60% of itself, and typically moves a centre by 0.1 eV, or by 0.3 for an early metal's d and 0.7 for a metal's p."}, "notes": ["Our DFT code projects the states on free atoms' orbitals, made orthogonal by Löwdin's method, and our own script averages over energy, so counts and shares are approximate.", "A shell's centre is the mean energy of the middle 80% of its filled states, over all its element's atoms, and its marks are the means around their 10% and 90% points. Its count includes its share of the bonds, so a formally empty shell has one too.", "Energies are from the Fermi level, and states are counted down to −12 eV, or −17 for Cr 3d and B 2p. A shell may have gaps between its marks, so its centre is a mean and needn't be a level. Weight in a distant band can pull a mark far out, and the centre too.", "Densities of states are of both spins, and are converged to about 5%, except beside narrow peaks and in dips. Those at the Fermi level are averaged over about 0.1 eV, so beside a steep edge they take in its tail.", "The rest of the states lies in shells that aren't named, such as most elements' outer s, or in no orbital, as between the atoms. Most metals' empty p shells aren't projected on, so their neighbours' counts and shares take in part of that weight.", "These states are calculated without spin–orbit coupling, which would split Ir 5d.", "The remaining notes are on the crystal's structure and ground state.", "r²SCAN puts the magnetic metals Cr, Fe and Co too low in energy beside many of their compounds, so one that has been made can seem unstable, most of all where that element is among its competing phases.", "A non-collinear magnetic order, of which none was calculated, may be lower.", "r²SCAN can give a metal moments that are too large, or that the real one lacks, and can choose the wrong order."], "values": {"filled_shells": {"Cr 3d": {"electrons_per_atom": 5.1, "centre_eV": -2.64, "lower_mark_eV": -6.4, "upper_mark_eV": -0.6}, "Ir 5d": {"electrons_per_atom": 7.8, "centre_eV": -4.23, "lower_mark_eV": -6.8, "upper_mark_eV": -1.4}, "B 2p": {"electrons_per_atom": 2.6, "centre_eV": -5.37, "lower_mark_eV": -9.2, "upper_mark_eV": -2.2}}, "states_at_the_fermi_level_per_eV_per_atom": 0.38, "mean_states_per_eV_per_atom_in_ranges_from_the_fermi_level": {"−1.5 to 0 eV": 0.58, "−0.3 to 0 eV": 0.42, "0 to 0.3 eV": 0.47, "0 to 1.5 eV": 0.66}, "shares_at_the_fermi_level_percent": {"Cr 3d": 62, "Ir 5d": 25, "B 2p": 8, "the rest": 5}, "states_at_the_fermi_level_per_eV_per_atom_of_its_element": {"Cr 3d": 0.59, "Ir 5d": 0.48, "B 2p": 0.073}}, "structure": {"cell": {"a": 2.948, "b": 10.011, "c": 13.476}, "sites": [["Cr", "4c", 0, 0.0072, 0.25], ["Cr", "4c", 0, 0.7376, 0.25], ["Cr", "8f", 0, 0.17, 0.5578], ["Ir", "8f", 0, 0.4406, 0.5922], ["B", "8f", 0, 0.2023, 0.1326], ["B", "8f", 0, 0.367, 0.1804]], "relaxed_in": "r²SCAN", "starting_structure": "a calculated one from the Materials Project"}, "ground_state": {"method": "r²SCAN", "program": "our DFT code", "energy_above_hull_meV_per_atom": 2, "magnetic_order": "antiferromagnetic"}, "notes_on_the_results": {"notes": ["Within 1.5 eV of the Fermi level the density of states, per eV and atom and averaged over about 0.1 eV, is highest (0.94) at +1.40 eV. Within 1.5 eV of the Fermi level it is lowest (0.38) at the Fermi level."]}, "run_times": {"this_property": ["Our DFT code, r²SCAN single point with density of states (40 atoms, 144 k-points, 770-point k-mesh for the density of states, spin-polarised): 7.6 min on 16 vCPUs (AMD EPYC)."]}}